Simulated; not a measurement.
{"material": "amorphous Zn₅₃Si₂₀Sn₁₅In₁₂ oxide", "family": "amorphous oxide semiconductors", "design": {"base": "Zn", "second": "Si", "second_percent": 20, "third": "In", "third_percent": 12, "fourth": "Sn", "fourth_percent": 15}, "nominal_atomic_percent": {"In": 4.98, "O": 58.51, "Si": 8.3, "Sn": 6.22, "Zn": 21.99}, "method": "One cell of this glass, which learned potentials quenched from the melt and DFT then relaxed. One cell's values scatter about the glass's. Springs kept the hot anions from pairing. So fast a quench leaves more disorder than a real glass has, and the composition may really crystallise or unmix. VASP then calculated the cells in r²SCAN+rVV10 at one k-point, without spin. A cell counts as relaxed if no force is over 0.15 eV/Å. A learned potential proposes how the ions follow a strain or a field, and directions in which it slides are pinned. That can leave one cell's modulus a fifth too high. The moduli are Voigt's averages, an upper bound. Neighbours are counted within 1.32 times the cation's usual distance to its three nearest anions, and their means are over the cations. The mean bond length averages each kind of bond's median. The formation energy is from the elements' crystals and molecules, whose runs had their own cutoff and k-meshes, with no correction. The electrons' responses are plain r²SCAN's. ε∞ is from our DFT code, by perturbation theory on a 3×3×3 mesh, with the cells as VASP had relaxed them. The ions' part of κ is VASP's, with Born charges from a finite field at one k-point. The spectrum is VASP's, of independent electrons on a 3×3×3 mesh, with the empty bands raised by HSE06's shift. Tauc's line is fitted where α is 30,000 to 200,000 per cm, and no gap is given where it ends well below the cells' lowest transitions. The index is at 633 nm, from our DFT code's ε∞, with that spectrum's dispersion.", "check_against_measurements": {"summary": "Against measurements on dense films and bulk glasses of oxides and oxynitrides, this method's mean error, and its root-mean-square error in a change, were: density 1% low and 5% (45 cases); Young's modulus 18% low and 21% (29 cases); index 1% high and 3% (34 cases); dielectric constant κ 3% low and 37% (76 cases); Tauc gap 13% low and 23% (31 cases, and 1 with no value). Over amorphous materials of all sorts, they were 1% high and 2% for 50 bond lengths, and 1% high and 13% for 53 coordination numbers. No formation energy or thermal conductivity was compared. Those cases had ε∞ from VASP's finite field at one k-point, so the index and κ with our DFT code's ε∞ haven't been compared with measurements.", "properties": {"density": {"bar": "met", "least_change_taken_as_resolved": "12%"}, "Young's modulus": {"bar": "missed, with an error in a change of 21% (23% among films), against a bar of 11% and 64% for predicting no change", "least_change_taken_as_resolved": "26%"}, "refractive index": {"bar": "missed, with an error in a change of 4.1% among films, against a bar of 3.5% and 19% for predicting no change", "least_change_taken_as_resolved": "7%"}, "dielectric constant κ": {"bar": "missed, with an error in a change of 37% (45% among films), against a bar of 15% and 90% for predicting no change", "least_change_taken_as_resolved": "57%"}, "mean bond length": {"bar": "missed, with an error in a change of 2.7% among films, against a bar of 2% and 22% for predicting no change", "least_change_taken_as_resolved": "4%"}, "mean coordination number": {"bar": "missed, with an error in a change of 13% (15% among films), against a bar of 10% and 69% for predicting no change", "least_change_taken_as_resolved": "17%"}}}, "atoms_in_the_cell": {"In": 4, "O": 58, "Si": 9, "Sn": 6, "Zn": 22}, "density_g_per_cm3": 4.925, "youngs_modulus_gpa": 85.227, "mean_coordination": 4.488, "mean_bond_length_angstrom": 1.951, "formation_energy_ev_per_atom": -1.99, "static_dielectric_constant": 10.86, "refractive_index": 1.883, "bulk_modulus_gpa": 72.912, "shear_modulus_gpa": 32.65, "electronic_dielectric_constant": 3.431, "hse06_gap_between_levels_at_gamma_ev": 2.998, "failures": [], "structure_from_the_learned_potential": {"cubic_cell_side_angstrom": 10.955, "positions_angstrom": {"In": [[3.123, 9.824, 6.177], [1.795, 2.278, 0.526], [1.386, 7.548, 4.433], [0.788, 2.337, 3.706]], "O": [[8.537, 3.573, 0.298], [1.676, 7.023, 2.076], [10.857, 1.687, 10.03], [3.557, 6.243, 9.956], [4.284, 3.372, 3.891], [1.147, 6.948, 6.493], [1.648, 3.094, 5.352], [4.829, 8.615, 6.513], [2.497, 1.563, 7.977], [0.212, 0.4, 4.555], [9.989, 7.705, 8.471], [4.935, 2.943, 6.41], [3.415, 4.908, 1.898], [5.476, 9.368, 10.358], [0.227, 4.298, 7.557], [6.565, 3.68, 9.636], [4.912, 7.375, 1.04], [8.838, 5.773, 6.06], [8.679, 5.367, 9.154], [6.081, 5.527, 5.276], [8.384, 0.683, 9.355], [3.903, 0.656, 5.383], [2.611, 9.134, 4.271], [10.229, 7.997, 4.772], [8.76, 8.385, 10.693], [2.875, 0.725, 10.45], [1.326, 0.873, 2.193], [6.711, 1.617, 3.588], [1.022, 9.921, 6.627], [7.654, 7.023, 3.235], [9.759, 2.009, 2.977], [10.768, 1.423, 7.037], [0.796, 3.616, 1.919], [9.448, 10.276, 6.323], [3.071, 4.674, 7.063], [7.226, 1.787, 6.706], [6.241, 7.029, 8.491], [7.104, 5.828, 0.148], [6.438, 10.379, 5.157], [9.989, 7.085, 2.078], [6.639, 9.998, 7.817], [6.57, 9.262, 1.799], [2.756, 5.704, 4.596], [0.545, 9.319, 2.128], [5.904, 3.958, 1.833], [10.519, 10.067, 9.574], [1.781, 3.555, 9.791], [0.399, 7.865, 10.834], [0.238, 5.401, 4.24], [8.72, 10.02, 3.07], [8.648, 4.54, 3.085], [4.015, 9.915, 1.567], [6.341, 0.881, 0.696], [3.735, 2.386, 1.489], [7.461, 8.229, 6.01], [5.019, 1.22, 9.0], [9.458, 0.279, 0.777], [3.482, 10.097, 8.295]], "Si": [[9.768, 0.445, 10.172], [0.347, 7.805, 1.51], [4.36, 3.664, 2.294], [3.492, 0.632, 8.946], [10.89, 0.077, 6.141], [5.219, 8.953, 0.98], [7.792, 4.601, 10.229], [10.18, 8.509, 9.886], [6.309, 9.298, 6.366]], "Sn": [[5.81, 1.336, 5.341], [9.28, 6.232, 4.135], [10.359, 0.041, 2.535], [1.335, 5.016, 6.008], [4.384, 4.717, 5.42], [0.727, 2.533, 8.404]], "Zn": [[2.873, 4.885, 8.956], [8.27, 8.271, 1.807], [7.845, 7.275, 9.452], [7.069, 0.059, 2.41], [8.597, 9.22, 4.799], [2.414, 10.098, 2.622], [8.069, 2.859, 3.648], [6.943, 5.581, 2.219], [3.186, 6.537, 0.857], [3.097, 2.185, 6.23], [6.695, 2.692, 0.533], [8.2, 0.306, 7.435], [6.095, 2.631, 8.075], [9.813, 5.695, 7.686], [7.013, 6.436, 6.622], [4.408, 0.711, 0.784], [6.538, 0.004, 9.8], [10.704, 8.326, 6.773], [5.417, 6.339, 10.215], [9.825, 3.684, 1.69], [4.999, 8.711, 8.577], [1.731, 5.114, 2.841]]}}, "structure_relaxed_by_dft": {"cubic_cell_side_angstrom": 10.852, "positions_angstrom": {"In": [[3.105, 9.647, 6.157], [1.786, 2.287, 0.511], [1.341, 7.533, 4.3], [0.757, 2.409, 3.698]], "O": [[8.46, 3.464, 0.254], [1.674, 6.966, 1.993], [10.798, 1.788, 9.971], [3.591, 6.531, 9.689], [4.052, 3.373, 3.774], [1.219, 7.007, 6.398], [1.614, 3.108, 5.376], [4.786, 8.44, 6.663], [2.456, 1.523, 7.857], [0.252, 0.462, 4.536], [9.869, 7.702, 8.352], [4.884, 2.902, 6.296], [3.342, 4.799, 1.614], [5.356, 9.052, 10.25], [0.333, 4.382, 7.54], [6.448, 3.747, 9.551], [4.928, 7.16, 1.2], [8.787, 5.569, 5.993], [8.67, 5.365, 9.125], [6.101, 5.381, 5.048], [8.294, 0.83, 9.306], [3.886, 0.564, 5.32], [2.644, 9.05, 4.229], [10.109, 7.922, 4.699], [8.652, 8.387, 10.548], [2.804, 0.692, 10.344], [1.326, 0.904, 2.198], [6.607, 1.542, 3.574], [1.024, 9.879, 6.59], [7.586, 7.059, 3.279], [9.628, 2.031, 3.011], [10.6, 1.466, 7.016], [0.77, 3.61, 1.885], [9.352, 10.188, 6.225], [3.149, 4.805, 6.967], [7.187, 1.787, 6.666], [6.185, 6.739, 8.378], [7.109, 5.783, 0.252], [6.399, 10.15, 5.305], [9.889, 6.987, 1.993], [6.781, 9.802, 7.924], [6.519, 9.162, 1.765], [2.77, 5.709, 4.462], [0.53, 9.226, 2.17], [5.859, 3.892, 1.844], [10.41, 10.085, 9.452], [1.912, 3.584, 9.675], [0.408, 7.88, 10.687], [0.251, 5.344, 4.186], [8.627, 9.942, 3.057], [8.512, 4.527, 3.031], [3.938, 9.715, 1.542], [6.271, 0.816, 0.602], [3.732, 2.285, 1.428], [7.438, 8.019, 6.113], [4.954, 1.139, 8.833], [9.393, 0.341, 0.805], [3.339, 9.911, 8.272]], "Si": [[9.676, 0.563, 10.098], [0.336, 7.755, 1.458], [4.289, 3.609, 2.186], [3.416, 0.576, 8.843], [10.782, 0.124, 6.105], [5.166, 8.754, 1.01], [7.755, 4.592, 10.16], [10.077, 8.524, 9.753], [6.294, 9.077, 6.549]], "Sn": [[5.791, 1.215, 5.35], [9.182, 6.153, 4.102], [10.265, 0.074, 2.573], [1.382, 5.068, 5.942], [4.363, 4.669, 5.294], [0.772, 2.582, 8.312]], "Zn": [[2.872, 5.003, 8.86], [8.212, 8.178, 1.744], [7.742, 7.355, 9.219], [7.048, 0.081, 2.296], [8.359, 9.072, 4.742], [2.406, 10.089, 2.643], [7.905, 2.863, 3.629], [6.779, 5.611, 2.281], [3.158, 6.554, 0.771], [3.069, 2.109, 6.097], [6.606, 2.639, 0.474], [8.201, 0.339, 7.422], [6.028, 2.634, 8.013], [9.737, 5.683, 7.629], [6.943, 6.184, 6.556], [4.352, 0.598, 0.747], [6.429, 10.705, 9.663], [10.568, 8.308, 6.655], [5.459, 6.18, 10.175], [9.695, 3.653, 1.672], [4.479, 8.219, 8.667], [1.767, 5.076, 2.763]]}}, "run_times": ["r²SCAN response to a field in our DFT code, 4 runs (99 to 101 atoms): 27 to 30 s each on one H100."]}